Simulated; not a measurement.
{"film": "amorphous In–Ga–Zn oxide (In:Ga:Zn = 2:2:1)", "defect": "one added H", "method": "Plane-wave PAW DFT in VASP 6.6.1, with the potentials In_d, Ga_d_GW, Zn, O and H, at 450 eV, in a periodic amorphous cell of about 72 metal atoms, made self-consistent at the one k-point (¼, ¼, ¼). Each run begins with a rough one in PBEsol, which in a charged cell gives a BRMIX warning, as it starts from neutral atoms. Every run is a single point at a structure that r²SCAN relaxed in our DFT code, in a cell that a learned potential had quenched. A defect's structure is a minimum from a search about one site. It needn't be the lowest there, nor its charge the stable one. The cell has one defect for about 100 O, and a uniform background cancels any charge. Its O are matched to the perfect film's by the least movement, which also names any vacant site, and a distance from the defect is from the nearest of that site and its H. r²SCAN and LAK are meta-GGAs, and HSE06 is a screened hybrid. A quadrupole coupling, as NMR sees it, is C_Q = eQV_zz/h, where V_zz is the largest principal value in size of the electric field gradient at the nucleus, with the atoms at rest and no spin. η is that tensor's asymmetry, from 0 to 1, and near 1 the sign of C_Q means little. Q is 2.85783 for ²H, −25.58 for ¹⁷O, 772 for ¹¹⁵In, 107 for ⁷¹Ga and 122 for ⁶⁷Zn, in mb (Pyykkö, Mol. Phys. 116, 1328, 2018), the last good to 8%. The cores are frozen, so their polarisation is left out. The atoms described are any H, any hydroxyl's O, the nearest metal to any H on metal and, where electrons are trapped, the nearby metal or pair of metals whose spheres gain most s electrons in r²SCAN. Beside an H, those must also match the metals that hold the electrons in our DFT code. If that leaves no O or no metal, the most changed one is added, which is that within 4 Å whose 1s level the defect moves most, up or down. In, Ga and Zn count as bonded to O within 2.65, 2.35 and 2.5 Å, and to H within 2.45, 2.2 and 2.25, and H to O within 1.3.", "film's_making": "The film is modelled by 8 cubic, periodic and stoichiometric cells of 168 atoms, with no surface and no hydrogen of their own. A learned potential cooled each from a melt, at 10 K/ps from 1,900 to 700 K, at no pressure. r²SCAN relaxed the cells to zero pressure, though a cube keeps a shear stress of about 1 GPa, and aged them: it put a vacancy (neutral, and +2) or a proton at each O, or a hydride beside each metal atom, relaxed, undid that and relaxed again, and kept any form that was over 0.04 eV lower with no O–O or metal–metal bond. A wider search can still find lower ones. A sputtered or ALD film isn't made so, and its structure may differ.", "known_errors": "Against PySCF's r²SCAN with all electrons in 11 small molecules, the gradients at In, Ga and Zn were on average 10 to 12% too small with the usual potentials, and 2 to 4% with semicore ones, which free the next s and p shells. With either they were about 4% too small at O, and 3% too large at H. In four cells of amorphous InGaZnO₄, semicore potentials raised In's by 10%, Ga's by 9% and Zn's by 4%. No value here is corrected for that. In five defects' cells with the usual potentials, a cutoff of 600 eV or four k-points moved an element's in r²SCAN by under 1% on average. No larger cell was tried, and no second code has repeated a film.", "lab_check": "Against seven measured couplings of Zn, Ga and O in crystalline oxides and hydroxides, r²SCAN's median miss was 20%, which misses our bar of 15%, LAK's 20% and HSE06's 18%. r²SCAN's were 20 to 26% too small at three Ga, 43% at the one Zn, and up to 17% too large at three O. With semicore potentials, which we tried afterwards, its median miss was 18%. We found none at In or H, or in a film.", "series": "Quadrupole couplings: added H atoms in amorphous In–Ga–Zn oxide (In:Ga:Zn = 2:2:1)", "cell": {"name": "cell 6, site 74", "atoms_with_no_defect": "In28 Ga28 Zn14 O98", "side_Å": 13.03, "film's_density_g/cm³": 5.88}, "charge": "−1", "hydrogen_is": "a hydroxyl", "atoms_within_4_Å_of_the_defect_or_described_below,_by_their_numbers_in_this_cell,_xyz_in_Å": "H 168: 0.00 0.00 0.00; O 144: 0.80 -0.03 -0.57; O 134: -1.58 -0.53 1.17; Zn 61: 0.42 -1.17 -2.17; In 25: 1.84 1.82 -0.89; Zn 60: -2.23 -1.55 -0.40; O 74: -0.66 -2.50 -1.25; O 151: 1.27 -0.49 2.56; O 87: -1.86 2.26 0.13; In 1: 2.64 -0.94 0.94; Ga 40: -2.73 0.93 1.16; Zn 67: 1.21 1.51 2.63; O 115: -2.74 -0.32 -1.76; In 21: -0.66 -1.40 2.88; O 102: 1.12 2.98 0.92; O 109: 3.06 1.07 0.68; O 160: 1.84 -2.74 0.29; O 81: -0.78 1.78 2.70; O 101: -0.48 -0.25 -3.65; O 105: 0.79 2.53 -2.66; In 12: 0.07 -3.76 0.38; In 14: -0.94 3.51 1.52; O 90: -1.16 -3.23 2.01; In 0: -4.80 1.87 2.61", "about_this_form": ["Its H is bonded as at charge +1, and metals nearby trap the two further electrons. Except in Ga-rich films with no In, such forms nearly always lie over their site's form at +1 in HSE06, even with the Fermi level at the conduction edge."], "nuclei": [{"nucleus": "²H of atom 168", "is": "a hydroxyl's H", "neighbours_(and_how_many_O_each_metal_has)": "nearest O at 0.981 and 2.03 Å; its O has Zn at 2.01 Å (4 O), In at 2.14 Å (6 O), In at 2.54 Å (6 O)", "C_Q_MHz": {"r²SCAN": 0.248, "LAK": 0.248, "HSE06": 0.249}, "η": {"r²SCAN": 0.04, "LAK": 0.04, "HSE06": 0.04}}, {"nucleus": "¹⁷O of atom 144", "is": "a hydroxyl's O", "neighbours_(and_how_many_O_each_metal_has)": "Zn at 2.01 Å (4 O), In at 2.14 Å (6 O), In at 2.54 Å (6 O); H at 0.981 Å", "from_the_defect_Å": 0.98, "in_the_perfect_film": "Zn at 1.89 Å (4 O), In at 2.03 Å (5 O), In at 2.17 Å (6 O)", "moved_from_there_Å": 0.21, "in_the_perfect_film_in_r²SCAN": {"C_Q_MHz": 3.51, "η": 0.37}, "C_Q_MHz": {"r²SCAN": -5.76, "LAK": -5.99, "HSE06": -5.8}, "η": {"r²SCAN": 0.43, "LAK": 0.36, "HSE06": 0.45}}, {"nucleus": "¹¹⁵In of atom 0", "is": "a metal with a share of the trapped electrons", "neighbours": "O at 2.14, 2.17 and 2.20 Å; nearest metal Ga at 2.71 Å", "from_the_defect_Å": 5.78, "in_the_perfect_film": "O at 2.03, 2.05, 2.06 and 2.08 Å; nearest metal Zn at 3.00 Å", "moved_from_there_Å": 0.52, "s_electrons_gained_in_r²SCAN": 0.16, "in_the_perfect_film_in_r²SCAN": {"C_Q_MHz": -227, "η": 0.32}, "C_Q_MHz": {"r²SCAN": -330, "LAK": -342, "HSE06": -352}, "η": {"r²SCAN": 0.3, "LAK": 0.28, "HSE06": 0.29}}], "other_atoms_within_4_Å": {"columns": "the atom (and its neighbours), its distance from the defect in Å, C_Q in MHz in the perfect film in r²SCAN, the same here in r²SCAN, LAK and HSE06, and η here in r²SCAN", "rows": ["O 134 (InGaZn) 2.03 5.06 4.34 3.99 4.52 0.36", "Zn 61 (4 O) 2.50 11.9 -13.1 -13.4 -13.6 0.75", "In 25 (6 O, was 5 O) 2.73 333 171 169 178 0.93", "Zn 60 (4 O) 2.75 5.9 13.4 13.6 13.9 0.62", "O 74 (In2Zn2) 2.88 2.01 2.57 2.43 2.67 0.63", "O 151 (In3Zn) 2.90 1.95 1.68 1.54 1.84 0.54", "O 87 (In2Ga) 2.93 4.88 5.07 4.68 5.35 0.56", "In 1 (6 O) 2.95 -276 -228 -227 -241 0.09", "Ga 40 (3 O, was 4 O) 3.10 19.2 19.7 19.5 20.1 0.42", "Zn 67 (5 O) 3.27 -21.8 18.6 19.1 19.1 0.90", "O 115 (InGaZn) 3.27 4.50 3.01 2.66 3.22 0.47", "In 21 (5 O) 3.27 178 127 124 135 0.48", "O 102 (In2GaZn, was InGaZn) 3.31 -3.15 3.73 3.58 3.87 0.92", "O 109 (In3, was In3Zn) 3.31 3.86 4.80 4.48 5.02 0.68", "O 160 (In2Zn) 3.31 5.45 5.67 5.28 5.92 0.24", "O 81 (InGaZn, was InGa2) 3.33 3.63 -3.12 -2.92 -3.34 0.82", "O 101 (InGaZn2) 3.69 1.89 2.03 1.89 2.11 0.54", "O 105 (InGa2) 3.76 4.80 5.05 4.69 5.27 0.30", "In 12 (5 O) 3.78 128 97 96 102 0.80", "In 14 (5 O) 3.94 250 209 208 222 0.94", "O 90 (In3, was In3Zn) 3.98 4.12 4.39 4.20 4.57 0.17"]}, "run_times": ["r²SCAN ground state, with core levels and field gradients, in VASP, 2 runs (168 to 169 atoms): 701 to 792 s each on 16 vCPUs (Intel Xeon).", "LAK ground state, with core levels and field gradients, in VASP (169 atoms): 1,076 s on 16 vCPUs (AMD EPYC).", "HSE06 ground state, with core levels and field gradients, in VASP (169 atoms): 3,896 s on 16 vCPUs (AMD EPYC)."]}